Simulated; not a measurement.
{"formula": "Na4NpSe5", "space_group": "I4/m", "property": "Bader charges", "method": {"name": "r²SCAN+rVV10, with Bader's analysis of the density", "program": "our DFT code", "known_error": "In our tests on over 100 crystals, our DFT code's and VASP's mean charges of an element differed by 0.01 e in the median, and by about 0.3 e at most, in perchlorates, where our DFT code's match a calculation with all the electrons."}, "notes": ["Sites are numbered by element in the order of the structure's list, and are given only where an element's atoms differ by 0.05 e or more.", "A Bader charge is not an oxidation state: in a salt it's usually smaller, and in an alloy it also counts how the atoms share the space.", "Our own script averages the atoms' charges, and gives any maximum of the density on a bond between two like atoms of a non-metal or metalloid to those atoms.", "The values leave out spin–orbit coupling.", "The remaining notes are on the crystal's structure and ground state.", "A partly filled 5f shell has several states in r²SCAN, and a calculation can end in one that is up to 0.1 eV per atom above the lowest, with another gap and another ranking of the magnetic orders.", "The ground state's moments on neptunium are the spins alone, without the orbital moments that spin–orbit coupling brings. The real moments on neptunium, and their order, may be quite different, or they may vanish.", "r²SCAN puts the filled 5f levels of neptunium too high and the empty ones too low, so the real gap may be much wider than r²SCAN's.", "The ground state's band edges weren't searched for again with spin–orbit coupling, so its gap with that may be too wide. The ground state's two gaps alone don't show whether spin–orbit coupling has inverted the bands.", "r²SCAN+rVV10 can choose the wrong magnetic order, or give one to a crystal that really has none."], "structure": {"cell": {"a": 9.266, "c": 5.742}, "sites": [["Na", "8h", 0.1983, 0.402, 0], ["Np", "2a", 0, 0, 0], ["Se", "2b", 0, 0, 0.5], ["Se", "8h", 0.0874, 0.7266, 0]], "relaxed_in": "r²SCAN+rVV10", "starting_structure": "a calculated one, made by putting other elements into a structure from the Materials Project or the Crystallography Open Database and relaxing it with the learned potential PET-OMat"}, "values": {"mean_charges_e": {"Na": 0.85, "Np": 1.86, "Se": -1.05}, "charges_of_unlike_sites_e": {"Se1": -1.1, "Se2": -1.04}, "mean_basin_volumes_Å3": {"Na": 9.3, "Np": 19.2, "Se": 38.0}}, "ground_state": {"method": "r²SCAN+rVV10", "program": "our DFT code", "energy_above_hull_meV_per_atom": 100, "magnetic_order": "antiferromagnetic"}, "run_times": {"this_property": ["Our DFT code, r²SCAN+rVV10 single point with Bader charges (20 atoms, 96 k-points, spin-polarised): 2.5 min on 16 vCPUs (Intel Xeon)."]}}